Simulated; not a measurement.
{"formula": "Ni2PtSi2", "space_group": "P4/mbm", "property": "relaxed structure and formation energy", "method": {"name": "r²SCAN", "program": "our DFT code", "known_error": "On alloys and other crystals with few anions or none in our tests, it missed measured formation enthalpies by 0.05 eV per atom and volumes by 1.5% on average. Its competing phases and elements may have used any of our builds. Put on one zero, their energies agreed within 0.13 meV per atom in nine of ten, but about one magnetic run in fifty ended in another state."}, "notes": ["A learned potential took the relaxation's first steps, and DFT finished it. No distortion of lower symmetry was looked for, except any that an order of spins or orbitals brings, so the crystal may be unstable against one.", "The values with spin–orbit coupling rest on a further run, with no atom moved. All the others leave it out. In our tests on six compounds, our DFT code and VASP differed by 0.01 eV per atom on average in the coupling's effect on the formation energy.", "The hull is built from a list of measured and predicted phases of these elements, in the same method. Most of those were relaxed by a learned potential and then loosely by DFT, which in a few left the potential's cell as it was.", "In our tests the cohesive energies of 22 transition metals missed by 0.4 eV per atom on average, and a compound carries its elements' errors in proportion.", "The states at the Fermi level are averaged over about 0.1 eV.", "The formation energy is relative to ferromagnetic fcc Ni, fcc Pt and diamond Si.", "Our list of phases has no other structure of this formula, so none was compared."], "values": {"formation_energy_eV_per_atom": -0.495, "energy_above_hull_meV_per_atom": 98, "cohesive_energy_eV_per_atom": 5.36, "band_gap_eV": 0.0, "states_at_fermi_level_per_eV_per_atom": 0.13, "unenhanced_sommerfeld_coefficient_mJ_per_K2_per_mol_of_atoms": 0.31, "density_g_per_cm3": 10.13, "volume_Å3_per_atom": 12.08, "magnetic_order": "none", "formation_energy_with_spin_orbit_eV_per_atom": -0.483, "band_gap_with_spin_orbit_eV": 0.0, "states_at_fermi_level_with_spin_orbit_per_eV_per_atom": 0.13, "dimensions_of_bonding": 3, "is_polar": false, "nearest_neighbours_Å": {"Ni–Si": 2.35, "Pt–Si": 2.47}, "neighbours": {"Ni": "6 Si (4 at 2.35 and 2 at 2.43 Å), 1 Ni at 2.56 Å and 4 Pt at 2.88 Å", "Pt": "4 Si at 2.47 Å, 8 Ni at 2.88 Å and 2 Pt at 2.90 Å", "Si": "6 Ni (4 at 2.35 and 2 at 2.43 Å), 2 Pt at 2.47 Å and 1 Si at 2.68 Å"}, "lowest_mixture_of_other_formulas": [{"formula": "Ni2Si", "space_group": "Pnma", "share_of_atoms": 0.6, "formation_energy_eV_per_atom": -0.529, "structure_is_from": "the Materials Project"}, {"formula": "PtSi", "space_group": "Pnma", "share_of_atoms": 0.4, "formation_energy_eV_per_atom": -0.69, "structure_is_from": "the Materials Project"}], "energy_above_that_mixture_meV_per_atom": 98}, "structure": {"cell": {"a": 6.461, "c": 2.895}, "sites": [["Ni", "4g", 0.14, 0.64, 0], ["Pt", "2b", 0, 0, 0.5], ["Si", "4h", 0.3536, 0.8536, 0.5]], "relaxed_in": "r²SCAN", "before_relaxation": {"source": "a calculated one from the Alexandria database", "space_group": "P4/mbm", "cell": {"a": 6.531, "c": 2.915}, "sites": [["Ni", "4g", 0.1393, 0.6393, 0], ["Pt", "2b", 0, 0, 0.5], ["Si", "4h", 0.3523, 0.8523, 0.5]]}}, "notes_on_the_results": {"notes": ["No lower state came from starting with parallel spins.", "Its electrons could fill whole bands, but these overlap the next by at least 1.02 eV."]}, "run_times": {"relaxation_and_ground_state": ["The learned potential PET-OMat, first guess at the structure, which DFT may not use (10 atoms): 13 s on 4 vCPUs (AMD EPYC).", "Our DFT code, r²SCAN single point, 5 runs (10 atoms): from 11 s (252 k-points, spin-polarised, light settings) to 34 s (704 k-points) on 4 vCPUs (Intel Xeon), summing to 1.7 min.", "Our DFT code, r²SCAN relaxation (10 atoms, 288 k-points, 6 steps): 16 s on 4 vCPUs (Intel Xeon).", "Our DFT code, r²SCAN single point with band energies (10 atoms, 350 k-points, bands at 190 k-points): 6 s on 16 vCPUs (AMD EPYC).", "Our DFT code, r²SCAN single point with density of states (10 atoms, 250 k-points, 2,000-point k-mesh for the density of states): 10 s on 16 vCPUs (AMD EPYC).", "Our DFT code, r²SCAN+SOC single point with density of states (10 atoms, 250 k-points, 2,000-point k-mesh for the density of states): 35 s on 16 vCPUs (Intel Xeon).", "Together these used 22 vCPU-minutes."]}}